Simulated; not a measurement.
{"formula": "Sc2FeZnC", "space_group": "P4/mmm", "property": "magnetic ground state among collinear orders", "method": {"name": "r²SCAN", "program": "dft", "known_error": "On metals of V to Ni other than oxides and halides in our tests, it told rightly whether a magnet has a net moment or is an antiferromagnet in 82 of 96, made strong magnets' net moments 14% too large on average, and gave moments to 13 of 22 that have no magnetic order. Its competing phases and elements may have used any of our builds. Put on one zero, their energies agreed within 0.13 meV per atom in nine of ten, but about one magnetic run in fifty ended in another state."}, "notes": ["The moments are spins alone, and a site's is that within a sphere whose radius is about 0.4 of its atom's shortest bond.", "r²SCAN puts the magnetic metals Cr, Fe and Co too low in energy beside many of their compounds, so one that has been made can seem unstable, most of all where that element is among its competing phases.", "Plain r²SCAN's moments in the antiferromagnetic metals that we tested were about right where the measured ones are large, but 1 to 2 μB too high where those are about 2 μB or less. Plain r²SCAN also gives moments, small or large, to many metals that have no magnetic order."], "caution": "Some of these results are doubtful; see the notes after them.", "values": {"magnetic_order": "antiferromagnetic", "kind_of_order_is_decided_in_this_method": true, "net_moment_μB_per_formula_unit": 0.0, "site_moments_μB": {"Fe": [1.84, -1.84], "Zn": [0.04, -0.04]}, "list_of_orders": [{"order": "the ground state's order (spins opposed in all of the Fe–Fe pairs at 3.69 Å and none at 4.56 Å)", "energy_meV_per_magnetic_atom": -193}, {"order": "spins opposed in all of the Fe–Fe pairs at 3.69 Å and all at 4.56 Å", "energy_meV_per_magnetic_atom": -178}, {"order": "spins opposed in all of the Fe–Fe pairs at 3.69 Å and half at 4.56 Å", "energy_meV_per_magnetic_atom": -157}, {"order": "spins opposed in half of the Fe–Fe pairs at 3.69 Å and half at 4.56 Å", "energy_meV_per_magnetic_atom": -48}, {"order": "parallel spins (1.1 μB on Fe)", "energy_meV_per_magnetic_atom": 0}]}, "structure": {"cell": {"a": 4.556, "c": 3.685}, "sites": [["Sc", "2e", 0, 0.5, 0.5], ["Fe", "1a", 0, 0, 0], ["Zn", "1c", 0.5, 0.5, 0], ["C", "1b", 0, 0, 0.5]], "relaxed_in": "r²SCAN", "starting_structure": "a calculated one from the Open Quantum Materials Database"}, "ground_state": {"method": "r²SCAN", "program": "dft", "energy_above_hull_meV_per_atom": 45}, "notes_on_the_results": {"notes": ["By their coarse meshes of k-points, the list's energies can be several meV off.", "Spins are opposed in all of the Fe–Fe pairs at 3.69 Å and in none at 4.56 Å. The spins form alternating (001) layers, 3.7 Å apart.", "This is the lowest state found from 23 collinear starts. The list's distances and energies, per Fe, are from rougher runs with fewer k-points, on one structure close to the final one. With the two compared states relaxed and with the full k-points, this state lies 156 meV per Fe below parallel spins. The list leaves out further states, from −32 up."]}}